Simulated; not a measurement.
{"formula": "GdFeCoSi2", "space_group": "I-4m2", "property": "plasma frequency and Fermi velocity", "method": {"name": "r²SCAN", "program": "The DFT code and BoltzTraP2 26.3.1", "known_error": "In our tests on 28 metals, its plasma frequencies missed the measured ones by 13% in the median and were mostly too high, most of all in the magnets Fe and FeSn, at 1.7 and 2.6 times the measured."}, "notes": ["BoltzTraP2 interpolated the bands from 264 irreducible k-points. The sums over the Fermi surface are at 300 K, without spin–orbit coupling. The plasma frequency is Drude's, unscreened. All electrons are taken to have one mean free path λ, which isn't calculated. Correlations that make electrons heavier are left out.", "These are the figures of the magnetic order that is given, and can change much with that order.", "The remaining notes are on the crystal's structure and ground state.", "r²SCAN puts the magnetic metals Cr, Fe and Co too low in energy beside many of their compounds, so one that has been made can seem unstable, most of all where that element is among its competing phases.", "r²SCAN can give a metal moments that are too large, or that the real one lacks, and can choose the wrong order."], "values": {"plasma_frequency_eV": 3.87, "rms_fermi_velocity_1e5_m_per_s": 4.38, "resistivity_times_mean_free_path_1e-16_ohm_m2": 15.2, "lowest_plasma_frequency_eV": 3.58, "highest_plasma_frequency_eV": 4.4, "resistivity_times_mean_free_path_along_best_axis_1e-16_ohm_m2": 12.0, "resistivity_times_mean_free_path_along_worst_axis_1e-16_ohm_m2": 17.5, "spin_polarisation_of_current_percent": 2}, "structure": {"cell": {"a": 3.942, "c": 9.62}, "sites": [["Gd", "2a", 0, 0, 0], ["Fe", "2c", 0, 0.5, 0.25], ["Co", "2d", 0, 0.5, 0.75], ["Si", "4e", 0, 0, 0.3661]], "relaxed_in": "r²SCAN", "starting_structure": "a calculated one from the Open Quantum Materials Database"}, "ground_state": {"method": "r²SCAN", "program": "dft", "energy_above_hull_meV_per_atom": 20, "magnetic_order": "ferrimagnetic"}, "notes_on_the_results": {"notes": ["The plasma frequency is 3.58 eV in the ab plane and 4.40 along c, with a root mean square of 3.87.", "The resistivity times λ is 17.5 × 10⁻¹⁶ Ω m² in the ab plane and 12.0 along c, with a harmonic mean of 15.2.", "The mean plasma frequency is 2.76 eV for the majority spin and 2.71 eV for the minority spin, which add in squares. In these sums the two spins have 0.22 and 0.23 states per eV and atom, with root-mean-square velocities of 4.43 and 4.32 × 10⁵ m/s. With one relaxation time, the current's spin polarisation is 2%, in favour of the majority spin."]}, "run_times": {"this_property": ["r²SCAN single point with band energies (5 atoms, 1,125 k-points, bands at 100 k-points, spin-polarised): 16 s on 4 vCPUs (AMD EPYC).", "r²SCAN single point with band energies, 2 runs (5 atoms, 1,125 k-points, spin-polarised): 9 s (bands at 264 k-points) and 14 s (bands at 320 k-points) on 16 vCPUs (AMD EPYC).", "BoltzTraP2, band interpolation and Boltzmann transport, 2 runs (5 atoms, 9 bands): 5 s (100 irreducible k-points) and 7 s (264 irreducible k-points) on 4 vCPUs.", "Together these used 8.0 vCPU-minutes."]}}